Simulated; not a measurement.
{"formula": "NbFeSb", "space_group": "F-43m", "property": "elastic stiffness", "method": {"name": "r²SCAN, from the stresses under strains of about 1% with the atoms relaxed, at 0 K", "program": "dft", "known_error": "In our tests of r²SCAN on semiconductors and insulators without moments, the bulk modulus was typically 6% from the measured one (167 crystals), and the shear modulus 4%, mostly too high (57)."}, "notes": ["The constants are the independent ones, in Voigt's notation.", "The first three moduli are a polycrystal's, as Hill's means of Reuss's and Voigt's bounds, and they give the sound speeds and the Debye temperature. The hydrostatic bulk modulus is a single crystal's, in the limit of zero pressure. The minimum conductivity is Cahill's estimate of what vibrations alone would carry in the same solid fully disordered, at high temperature, and isn't the crystal's.", "An elastically stable crystal can still have unstable vibrations.", "The values leave out spin–orbit coupling."], "caution": "The crystal's structure or ground state is in some doubt; see the notes after the results.", "structure": {"cell": {"a": 5.925}, "sites": [["Nb", "4a", 0, 0, 0], ["Fe", "4c", 0.25, 0.25, 0.25], ["Sb", "4b", 0.5, 0.5, 0.5]], "relaxed_in": "r²SCAN", "starting_structure": "a calculated one from the Materials Project"}, "values": {"bulk_modulus_GPa": 179, "shear_modulus_GPa": 89.0, "young_modulus_GPa": 229, "poisson_ratio": 0.29, "elastically_stable": true, "elastic_constants_GPa": {"C11": 342, "C12": 97.6, "C44": 71.8}, "density_g_per_cm3": 8.64, "hydrostatic_bulk_modulus_GPa": 179, "bulk_modulus_bounds_GPa": [179, 179], "shear_modulus_bounds_GPa": [85.9, 92.0], "universal_anisotropy_index": 0.35, "bulk_over_shear_modulus": 2.01, "young_moduli_along_x_y_z_GPa": [299, 299, 299], "linear_compressibilities_along_x_y_z_per_TPa": [1.86, 1.86, 1.86], "longitudinal_sound_speed_km_per_s": 5.87, "transverse_sound_speed_km_per_s": 3.21, "mean_sound_speed_km_per_s": 3.58, "debye_temperature_K": 412, "minimum_lattice_thermal_conductivity_W_per_m_K": 1.0}, "measured": ["The measured Debye temperature is 375 K, from the low-temperature heat capacity, on a polycrystal (Tian et al., Physical Chemistry Chemical Physics, 2018).", "Measured: mean speed of sound 3.473 km/s (polycrystal, 300 K, ultrasonic pulse-echo)."], "ground_state": {"method": "r²SCAN", "program": "dft", "energy_above_hull_meV_per_atom": 0, "magnetic_order": "none"}, "notes_on_the_results": {"notes": ["The remaining notes are on the crystal's structure and ground state.", "Without spin–orbit coupling, a narrow gap in r²SCAN of a compound of Sb, Te, Hg or Tl can be too wide as well as too narrow."]}, "run_times": {"this_property": ["r²SCAN relaxation in a fixed cell for the elastic constants, 2 runs (3 atoms, 1,024 k-points, 4 steps): 25 to 29 s each on 4 vCPUs (AMD EPYC)."]}}